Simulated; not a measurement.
{"formula": "MgNiSb", "space_group": "F-43m", "property": "vacancy", "of": {"defect": "Ni vacancy", "charge": 0}, "method": {"name": "r²SCAN supercell, relaxed in a fixed cell", "program": "dft", "known_error": "In 25 pure metals the vacancy's energy was 0.3 eV from the measured one on average and up to 1.1 eV off; no alloy or metallic compound was checked, and of magnetic compounds only two oxides, whose O vacancies were 0.3 and 0.9 eV too high."}, "notes": ["It is in a supercell of 48 atoms that repeats every 10.4 Å.", "In the compound the chemical potential of Ni is at most its element's, and wherever it is lower, the vacancy costs less by as much.", "The values leave out spin–orbit coupling."], "caution": "Some of these results are doubtful; see the notes after them.", "values": {"formation_energy_with_its_atom_put_in_its_element_eV": 0.35, "the_same_with_no_atom_moved_eV": 0.56, "element_as": "ferromagnetic fcc Ni (space group Fm-3m)", "change_of_net_moment_muB": 0.0}, "structure": {"cell": {"a": 6.033}, "sites": [["Mg", "4a", 0, 0, 0], ["Ni", "4c", 0.25, 0.25, 0.25], ["Sb", "4b", 0.5, 0.5, 0.5]], "relaxed_in": "r²SCAN", "starting_structure": "a calculated one from the Materials Project"}, "ground_state": {"method": "r²SCAN", "program": "dft", "energy_above_hull_meV_per_atom": 0, "magnetic_order": "none"}, "notes_on_the_results": {"notes": ["The energy with no atom moved is rough, since it adds the gain by relaxing as found on the relaxation's coarser k-points.", "Relaxing moves the nearest atoms: 4 Mg by 0.17 Å inwards; 4 Sb by 0.11 Å outwards.", "The final run's finer k-points lowered the vacancy's energy by 0.10 eV, which is included. A learned potential (PET-OMat) gave DFT its first guess, and found no other low minimum by pushing the atoms around this vacancy."]}, "run_times": {"this_property": ["The learned potential PET-OMat, relaxations of a supercell with a vacancy (47 atoms, 1 defect position): 34 s on 16 vCPUs (AMD EPYC).", "r²SCAN relaxation in a fixed cell, 2 runs (3×3×3 k-mesh, 4 steps): 16 s (48 atoms) and 19 s (47 atoms) on 16 vCPUs (AMD EPYC).", "r²SCAN single point, 3 runs (47 atoms): from 23 s (3×3×3 k-mesh, spin-polarised) to 43 s (6×6×6 k-mesh) on 16 vCPUs (AMD EPYC), summing to 91 s.", "r²SCAN single point (47 atoms, 3×3×3 k-mesh): 41 s on 4 vCPUs (AMD EPYC).", "r²SCAN single point, 2 runs (3 atoms): 4 s (3,456 k-points) and 4 s (432 k-points) on 4 vCPUs.", "Together these used 46 vCPU-minutes.", "Its runs, timed or not, include those on the perfect crystal, but not any shared ones behind its element's energy."]}}